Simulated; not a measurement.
{"formula": "Cs5CdNi4F15", "space_group": "P6_3/mmc", "property": "phonon spectrum", "method": {"name": "harmonic phonons by finite displacements in r²SCAN+U", "program": "The DFT code for the forces and phonopy 4.13 for the interpolation, with our own scripts for the force constants and sums", "known_error": "In our tests of r²SCAN on magnetic insulators, mostly with a U, the highest optical frequency at Γ, without any longitudinal shift, was typically 1% from the measured one and at worst 35% (17 crystals), and the entropy, which lacks the spins' part, up to 22% too low (4)."}, "notes": ["The force constants are from frozen waves at 4 distinct wavevectors, on a superlattice that is at least 12 Å across.", "The LO–TO splitting is from Born charges and ε∞ found by perturbation theory with PBEsol+U, on the crystal as relaxed in PBEsol+U, with a U of 6.2 eV on Ni, so the longitudinal modes and the highest frequency are less sure than the rest.", "The sums over the modes are given whether or not the crystal survives to each temperature, and leave out anharmonicity, thermal expansion and the spins' part.", "An instability between the calculated wavevectors could be missed, as could a weak one to a uniform strain.", "The Debye temperature is that of a Debye spectrum with the same mean frequency, and can lie far from the usual one, which rests on the sound waves.", "The dispersion's lines are in the reciprocal axes of the conventional cell, and run from Γ up to the wave that doubles the primitive cell. A point with * is interpolated, which is least sure for the lowest branches, and can make a real mode imaginary. At ζ = 0 the longitudinal modes have their shift for that direction. Only the lowest and the highest modes are listed, and … stands for the rest.", "The remaining notes are on the crystal's structure and ground state.", "In our tests on five chlorides and bromides, the gap in r²SCAN with a U was up to 1.5 eV too narrow. We have tested no fluoride, whose gap may be several eV too narrow.", "r²SCAN+U can choose the wrong magnetic order, or give one to a crystal that really has none."], "values": {"has_imaginary_modes": false, "highest_frequency_cm-1": 486, "optical_frequencies_at_gamma_cm-1": [22, 22, 30, 30, 43, 44, 49, 49, 52, 52, 52, 57, 64, 65, 65, 67, 68, 68, 68, 73, 73, 73, 73, 75, 75, 77, 77, 81, 96, 96, 97, 97, 99, 99, 100, 100, 102, 102, 108, 108, 110, 110, 112, 116, 117, 117, 122, 122, 124, 131, 134, 144, 149, 149, 149, 152, 152, 154, 157, 157, 164, 164, 166, 172, 174, 174, 176, 178, 179, 179, 179, 190, 190, 191, 200, 203, 203, 204, 204, 207, 207, 210, 226, 232, 232, 236, 236, 237, 243, 245, 245, 249, 249, 254, 254, 255, 255, 255, 255, 255, 255, 263, 263, 267, 267, 279, 281, 283, 283, 286, 286, 330, 330, 333, 333, 334, 345, 345, 349, 349, 373, 373, 378, 378, 382, 382, 382, 387, 387, 389, 391, 395, 398, 398, 399, 399, 414, 431, 432, 438, 454, 459, 461, 463, 468, 485, 486], "frequencies_at_zone_boundary_cm-1": {"A": [12, 12, 12, 12, 28, 28, 39, 39, 39, 39, 48, 48, 60, 60, 60, 60, 64, 64, 68, 68, 71, 71, 71, 71, 73, 73, 76, 76, 76, 76, 92, 92, 97, 97, 97, 97, 101, 101, 101, 101, 109, 109, 109, 109, 113, 113, 117, 117, 119, 119, 119, 119, 129, 129, 149, 149, 150, 150, 150, 150, 161, 161, 161, 161, 165, 165, 169, 169, 176, 176, 176, 176, 178, 178, 196, 196, 196, 196, 201, 201, 207, 207, 207, 207, 222, 222, 234, 234, 234, 234, 243, 243, 247, 247, 247, 247, 254, 254, 254, 254, 255, 255, 255, 255, 265, 265, 265, 265, 280, 280, 284, 284, 284, 284, 332, 332, 332, 332, 347, 347, 347, 347, 375, 375, 375, 375, 383, 383, 385, 385, 385, 385, 390, 390, 398, 398, 398, 398, 413, 413, 432, 432, 454, 454, 462, 462, 467, 467, 485, 485], "M": [36, 36, 51, 52, 53, 54, 55, 57, 58, 59, 59, 59, 61, 63, 64, 64, 66, 67, 69, 70, 70, 72, 72, 73, 75, 77, 78, 79, 81, 85, 85, 87, 89, 93, 95, 96, 99, 103, 103, 104, 111, 113, 113, 115, 118, 122, 122, 125, 127, 131, 134, 135, 135, 136, 139, 143, 145, 145, 148, 150, 153, 161, 163, 163, 164, 165, 167, 173, 175, 178, 179, 182, 185, 185, 186, 186, 188, 190, 198, 198, 199, 209, 222, 224, 224, 225, 232, 237, 238, 245, 245, 246, 246, 249, 251, 252, 254, 255, 255, 256, 264, 268, 268, 270, 270, 271, 274, 281, 283, 286, 286, 287, 297, 298, 325, 330, 332, 334, 344, 345, 348, 348, 351, 353, 373, 373, 377, 378, 382, 384, 385, 386, 390, 398, 398, 399, 412, 422, 425, 428, 431, 431, 435, 436, 452, 454, 454, 454, 470, 472], "L": [36, 36, 51, 51, 53, 53, 57, 57, 58, 58, 60, 60, 61, 61, 64, 64, 66, 66, 69, 69, 72, 72, 74, 74, 75, 75, 77, 77, 83, 83, 86, 86, 91, 91, 95, 95, 102, 102, 103, 103, 112, 112, 117, 117, 119, 119, 123, 123, 125, 125, 135, 135, 138, 138, 142, 142, 146, 146, 149, 149, 153, 153, 164, 164, 167, 167, 172, 172, 174, 174, 180, 180, 182, 182, 187, 187, 191, 191, 197, 197, 206, 206, 217, 217, 231, 231, 234, 234, 240, 240, 246, 246, 247, 247, 250, 250, 254, 254, 255, 255, 266, 266, 269, 269, 270, 270, 278, 278, 285, 285, 286, 286, 297, 297, 328, 328, 331, 331, 347, 347, 348, 348, 351, 351, 375, 375, 375, 375, 384, 384, 384, 384, 394, 394, 398, 398, 416, 416, 429, 429, 430, 430, 435, 435, 453, 453, 454, 454, 471, 471]}, "dispersion_cm-1": {"(ζ, 0, 0)": {"ζ = 0": [0, 0, 0, 22, 22, 30, 30, 43, 44, 49, 50, 52, 52, 52, 57, 64, 65, 65, 67, 68, 68, 68, 73, 73, 73, 73, "…", 461, 463, 468, 485, 486], "ζ = 1/4*": [29, 31, 36, 39, 40, 41, 43, 50, 53, 56, 57, 58, 59, 62, 65, "…", 454, 458, 458, 479, 480], "ζ = 1/2": [35, 36, 51, 52, 53, 54, 55, 57, 58, 59, 59, 59, 61, 63, 64, "…", 454, 454, 454, 470, 472]}, "(ζ, ζ, 0)": {"ζ = 0": [0, 0, 0, 22, 22, 30, 30, 43, 44, 49, 50, 52, 52, 52, 57, 64, 65, 65, 67, 68, 68, 68, 73, 73, 73, 73, "…", 461, 463, 468, 485, 486], "ζ = 1/3*": [35, 35, 55, 56, 57, 57, 59, 59, 62, 62, 64, 64, 64, 64, 64, 65, 66, 66, 69, 69, 69, 71, 73, 73, "…", 444, 444, 446, 446, 453, 453, 463, 464], "ζ = 1/2": [35, 36, 51, 52, 53, 54, 55, 57, 58, 59, 59, 59, 61, 63, 64, "…", 454, 454, 454, 470, 472]}, "(0, 0, ζ)": {"ζ = 0": [0, 0, 0, 22, 22, 30, 30, 43, 48, 49, 49, 52, 52, 52, 57, 65, 65, 67, 67, 68, 68, 68, 73, 73, 73, 73, 75, 75, "…", 463, 465, 468, 485, 486], "ζ = 1/4*": [6, 6, 15, 19, 19, 33, 33, 39, 45, 45, 48, 49, 56, 56, 61, 63, 63, 66, 68, 68, 69, 69, "…", 462, 466, 468, 485, 486], "ζ = 1/2": [12, 12, 12, 12, 28, 28, 39, 39, 39, 39, 48, 48, 60, 60, 60, 60, 64, 64, 68, 68, 71, 71, 71, 71, 73, 73, 76, 76, 76, 76, 92, 92, 97, 97, 97, 97, 101, 101, 101, 101, 109, 109, 109, 109, 113, 113, "…", 432, 432, 454, 454, 462, 462, 467, 467, 485, 485]}}, "density_of_states": {"bin_width_cm-1": 25, "percent_of_modes": [0, 3, 13, 7, 9, 6, 7, 7, 4, 7, 8, 5, 0, 5, 3, 6, 2, 4, 3, 1]}, "mean_frequency_cm-1": 212, "mean_frequency_by_element_cm-1": {"Cs": 69, "Cd": 138, "Ni": 232, "F": 259}, "debye_temperature_of_the_mean_frequency_K": 407, "widest_gap_cm-1": 27, "branch_groups": [{"branches": 114, "range_cm-1": [0, 298], "kinetic_energy_percent": {"F": 53, "Cs": 26, "Ni": 15}}, {"branches": 36, "range_cm-1": [325, 486], "kinetic_energy_percent": {"F": 81, "Ni": 18}}], "zero_point_energy_meV_per_atom": 39.4, "vibrational_free_energy_meV_per_atom": {"50 K": 39, "100 K": 35, "200 K": 17, "298 K": -10, "600 K": -135, "1000 K": -360}, "vibrational_entropy_J_per_K_mol_atoms": {"50 K": 3.9, "100 K": 10.8, "200 K": 22.5, "298 K": 31.0, "600 K": 47.4, "1000 K": 59.9}, "isochoric_heat_capacity_J_per_K_mol_atoms": {"50 K": 6.7, "100 K": 13.4, "200 K": 20.0, "298 K": 22.4, "600 K": 24.2, "1000 K": 24.7}, "isochoric_specific_heat_at_298_K_J_per_g_K": 0.432, "mean_on_site_force_constant_N_per_m": {"Cs": 42, "Cd": 155, "Ni": 235, "F": 89}, "rms_displacement_along_one_axis_at_298_K_Å": {"Cs": 0.125, "Cd": 0.086, "Ni": 0.092, "F": 0.119}, "rms_displacement_along_one_axis_at_0_K_Å": {"Cs": 0.045, "Cd": 0.037, "Ni": 0.042, "F": 0.066}, "rms_displacement_by_axis_at_298_K_Å": {"Cs": {"c": 0.142, "perpendicular to c": 0.116}, "Cd": {"c": 0.086, "perpendicular to c": 0.086}, "Ni": {"c": 0.083, "perpendicular to c": 0.096}, "F": {"c": 0.116, "perpendicular to c": 0.121}}}, "structure": {"cell": {"a": 6.214, "c": 25.199}, "sites": [["Cs", "2c", "1/3", "2/3", 0.25], ["Cs", "4e", 0, 0, 0.1543], ["Cs", "4f", "1/3", "2/3", 0.0569], ["Cd", "2a", 0, 0, 0], ["Ni", "4f", "1/3", "2/3", 0.5912], ["Ni", "4f", "1/3", "2/3", 0.6974], ["F", "6h", 0.809, 0.618, 0.25], ["F", "12k", 0.1743, 0.3486, 0.5494], ["F", "12k", 0.4749, 0.9498, 0.6461]], "relaxed_in": "r²SCAN+U (U = 2.4 eV on Ni)", "starting_structure": "a calculated one from the Materials Cloud three-dimensional crystals database, as copied in the data set Massive Atomic Diversity"}, "ground_state": {"method": "r²SCAN+U", "program": "dft", "energy_above_hull_meV_per_atom": 1, "magnetic_order": "antiferromagnetic"}, "notes_on_the_results": {"notes": ["The optical frequencies at Γ are without the shift of the longitudinal modes, which takes none above the highest.", "The zone's boundary is listed only where a wave doubles the cell. The softest mode there has 51% of its kinetic energy on Cs, 22% on F and 17% on Ni, and moves the atoms mostly perpendicular to c.", "The forces are those of its calculated antiferromagnetic order at 0 K."]}, "run_times": {"this_property": ["r²SCAN+U single point, 81 runs (spin-polarised): from 48 s (50 atoms, 32 k-points) to 12 min (100 atoms, 16 k-points) on 16 vCPUs, summing to 3.5 h.", "PBEsol+U single point (50 atoms, 16 k-points, spin-polarised): 39 s on 4 vCPUs (Intel Xeon).", "PBEsol+U single point (50 atoms, 72 k-points, spin-polarised): 86 s on 16 vCPUs (Intel Xeon).", "PBEsol+U relaxation (50 atoms, 16 k-points, spin-polarised, 5 steps): 14 s on 16 vCPUs (AMD EPYC).", "PBEsol+U single point with band energies, 2 runs (50 atoms, 72 k-points, spin-polarised): 41 s (bands at 9 k-points) and 48 s (bands at 26 k-points) on 16 vCPUs (AMD EPYC).", "PBEsol+U DFPT permittivity and Born charges with their ground state (50 atoms, 16 k-points, further k-points of its own for the field's response, spin-polarised): 91 s on 16 vCPUs (Intel Xeon).", "phonopy, phonon spectrum and thermal properties from given force constants (50 atoms): 11 s on 4 vCPUs (AMD EPYC).", "phonopy, phonon density of states from given force constants (50 atoms): 5 s on 4 vCPUs (AMD EPYC).", "phonopy, phonon dispersion from given force constants (50 atoms): 3 s on 4 vCPUs (AMD EPYC).", "Together these used 58 vCPU-hours."]}}